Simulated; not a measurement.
{"material": "amorphous Ga₀.₈Hf₀.₂O₁.₃₇N₀.₁₅ on Si", "family": "amorphous insulators on silicon, germanium and other cubic channels", "design": {"channel": "Si", "host": "Ga", "guest": "Hf", "share": 0.2, "nitrogen": 0.1}, "what": "one periodic stack of amorphous Ga₀.₈Hf₀.₂O₁.₃₇N₀.₁₅ and Si(001), with two interfaces", "formula": "Ga44Hf11N10O89Si88", "method": "A stack is periodic, with two abrupt interfaces on Si(001), and has no native oxide, interlayer, hydrogen or fixed charge. The insulator has just enough extra anions to take the electrons of the faces' cut bonds. The insulator was melted and quenched between the faces by the learned potential PET-MAD, with every mass set to 25 u, under restraints that keep the channel whole, its back bonds free of anions, the anions apart and the film unpolarised. Then r²SCAN relaxed it for up to about eight steps at one k-point, with the channel's inner planes held, and lined up the two sides by the potentials at their atoms. The insulator's edges are medians over 6 cells of the glass alone, which PET-MAD quenched and r²SCAN relaxed. They are from PBE0 with 1/ε∞ of exact exchange, in one snapshot of PET-MAD's zero-point and 300 K vibrations. The channel's edges are HSE06's at r²SCAN's lattice, with the valence edge raised as spin–orbit coupling raises r²SCAN's. The code is our DFT code, but for the channel's lattice and spin–orbit shift and the glass's ε∞, which are VASP's.", "check_against_measurements": {"summary": "This method failed its check, against internal photoemission from one group on 12 channels and photoemission from seven groups on silicon. Between channels, a change in the insulator's conduction edge over the channel's valence edge was 0.68 eV off (root mean square), where 0.5 was allowed and predicting no change gives 0.70. A change of insulator was 0.69 eV off for electrons, against 0.64, and 0.87 for holes, against 0.92. Without silica, both were about twice as far off as predicting no change. Against internal photoemission, the conduction edges of insulators other than silica lay 0.5 eV too low on silicon, on average, and 0.5 eV too high on germanium. Barriers for holes were 0.7 eV too high on average, and Al₂O₃'s and HfO₂'s on silicon 0.9 to 2.3 eV too high. Nine of the alloy channels weren't compared, SiGe among them. The channel's gap, which the barrier for electrons subtracts, is unchecked, as are the density, the permittivity and the bonds.", "properties": {}}, "caveats": ["The potential feels no long-range field, and it sets where the ions near the interface end up, and so the interface's dipole. Melting eight pairs again in r²SCAN moved their mean barriers by up to 0.7 eV, and the standard errors leave that out.", "A stack has a gap if r²SCAN gives it over 0.3 eV at its one k-point. The others are averaged in, and the mean is unsound if they are the majority.", "By our own rule, a cell is partly crystallised if its cations' strongest Bragg peak is over half a perfect crystal's. Glassy ones have 0.15 to 0.4 of it, and some lie between.", "The hybrid's gaps of these glasses can miss those of real films by about 2 eV either way. Silica's is 9.9 eV against a measured 8.9 (Afanas'ev and Stesmans, 2000)."], "this_stack": {"electron_barrier_ev": -0.251, "hole_barrier_ev": 3.64, "r2scan_gap_at_one_k_point_ev": 0.423}, "mean_of_all_stacks": {"electron_barrier_ev": null, "hole_barrier_ev": null, "percent_with_a_gap": 20.0}, "partly_crystallised": false, "strongest_bragg_peak_of_the_cations": 0.27, "mean_atom_of_the_channel_faces": {"bonds_to_insulator_anions": 2.0, "bonds_to_insulator_cations": 0.0, "bonds_along_the_face": 0.0, "share_with_under_four_bonds": 0.0}, "largest_force_left_ev_angstrom": 0.071, "quench_ps": 13.8, "structure_from_learned_potential": {"lattice_angstrom": [[10.88, 0.0, 0.0], [0.0, 10.88, 0.0], [0.0, 0.0, 32.968]], "sites_fractional": [["Si", 0.9811, 0.9783, 0.4187], ["Si", 0.273, 0.2638, 0.4128], ["Si", 0.0322, 0.5125, 0.411], ["Si", 0.2349, 0.7261, 0.4171], ["Si", 0.5412, 0.0231, 0.4146], ["Si", 0.7308, 0.2448, 0.4108], ["Si", 0.4821, 0.4686, 0.4192], ["Si", 0.7878, 0.7554, 0.4124], ["Si", 0.1357, 0.371, 0.37], ["Si", 0.3847, 0.1206, 0.3735], ["Si", 0.1288, 0.8757, 0.3757], ["Si", 0.3825, 0.6235, 0.3764], ["Si", 0.6192, 0.3769, 0.3701], ["Si", 0.8798, 0.1262, 0.375], ["Si", 0.6379, 0.8711, 0.3738], ["Si", 0.8887, 0.6203, 0.369], ["Si", 0.0013, 0.2494, 0.3313], ["Si", 0.2521, 0.9998, 0.3325], ["Si", 0.0073, 0.7544, 0.33], ["Si", 0.257, 0.5037, 0.3308], ["Si", 0.4979, 0.2489, 0.3294], ["Si", 0.7544, 0.0025, 0.3313], ["Si", 0.5034, 0.7509, 0.333], ["Si", 0.7507, 0.5014, 0.3304], ["Si", 0.125, 0.125, 0.2888], ["Si", 0.375, 0.375, 0.2888], ["Si", 0.125, 0.625, 0.2888], ["Si", 0.375, 0.875, 0.2888], ["Si", 0.625, 0.125, 0.2888], ["Si", 0.875, 0.375, 0.2888], ["Si", 0.625, 0.625, 0.2888], ["Si", 0.875, 0.875, 0.2888], ["Si", 0.0, 0.0, 0.2475], ["Si", 0.25, 0.25, 0.2475], ["Si", 0.0, 0.5, 0.2475], ["Si", 0.25, 0.75, 0.2475], ["Si", 0.5, 0.0, 0.2475], ["Si", 0.75, 0.25, 0.2475], ["Si", 0.5, 0.5, 0.2475], ["Si", 0.75, 0.75, 0.2475], ["Si", 0.125, 0.375, 0.2063], ["Si", 0.375, 0.125, 0.2063], ["Si", 0.125, 0.875, 0.2063], ["Si", 0.375, 0.625, 0.2063], ["Si", 0.625, 0.375, 0.2063], ["Si", 0.875, 0.125, 0.2063], ["Si", 0.625, 0.875, 0.2063], ["Si", 0.875, 0.625, 0.2063], ["Si", 0.0, 0.25, 0.165], ["Si", 0.25, 0.0, 0.165], ["Si", 0.0, 0.75, 0.165], ["Si", 0.25, 0.5, 0.165], ["Si", 0.5, 0.25, 0.165], ["Si", 0.75, 0.0, 0.165], ["Si", 0.5, 0.75, 0.165], ["Si", 0.75, 0.5, 0.165], ["Si", 0.125, 0.125, 0.1238], ["Si", 0.375, 0.375, 0.1238], ["Si", 0.125, 0.625, 0.1238], ["Si", 0.375, 0.875, 0.1238], ["Si", 0.625, 0.125, 0.1238], ["Si", 0.875, 0.375, 0.1238], ["Si", 0.625, 0.625, 0.1238], ["Si", 0.875, 0.875, 0.1238], ["Si", 0.0059, 0.9983, 0.0823], ["Si", 0.2502, 0.2457, 0.0831], ["Si", 0.0004, 0.5045, 0.0826], ["Si", 0.2509, 0.7469, 0.0795], ["Si", 0.5021, 0.9999, 0.081], ["Si", 0.7451, 0.2502, 0.0813], ["Si", 0.502, 0.4985, 0.0791], ["Si", 0.7487, 0.7495, 0.0811], ["Si", 0.1268, 0.375, 0.0443], ["Si", 0.3694, 0.1195, 0.04], ["Si", 0.1276, 0.8769, 0.0374], ["Si", 0.3759, 0.6212, 0.0358], ["Si", 0.6213, 0.3674, 0.0348], ["Si", 0.8782, 0.1243, 0.0438], ["Si", 0.6275, 0.876, 0.0383], ["Si", 0.8757, 0.6259, 0.0391], ["Si", 0.9825, 0.271, 0.0046], ["Si", 0.2742, 0.977, 0.9932], ["Si", 0.9776, 0.7761, 0.998], ["Si", 0.2629, 0.4671, 0.9982], ["Si", 0.4652, 0.2555, 0.9946], ["Si", 0.7757, 0.9902, 0.9998], ["Si", 0.486, 0.7693, 0.9954], ["Si", 0.7772, 0.4756, 0.9978], ["N", 0.5282, 0.1709, 0.6308], ["Ga", 0.9031, 0.8218, 0.6569], ["Ga", 0.4848, 0.4557, 0.5254], ["O", 0.0585, 0.8012, 0.8639], ["Ga", 0.8299, 0.0301, 0.5823], ["O", 0.3712, 0.3713, 0.4273], ["O", 0.8077, 0.889, 0.6113], ["Ga", 0.9261, 0.4261, 0.7137], ["O", 0.9305, 0.709, 0.5575], ["Hf", 0.3302, 0.527, 0.6144], ["O", 0.5483, 0.7198, 0.9532], ["Ga", 0.3885, 0.0751, 0.918], ["O", 0.3988, 0.7033, 0.6123], ["Ga", 0.1019, 0.1121, 0.928], ["Hf", 0.2021, 0.2567, 0.844], ["Ga", 0.9905, 0.2308, 0.5775], ["Ga", 0.3772, 0.0964, 0.6423], ["O", 0.4002, 0.601, 0.5349], ["O", 0.3969, 0.1542, 0.7813], ["Ga", 0.548, 0.3068, 0.5974], ["O", 0.9401, 0.105, 0.8136], ["O", 0.7079, 0.0664, 0.5467], ["Ga", 0.4697, 0.7926, 0.807], ["O", 0.5514, 0.5182, 0.8867], ["O", 0.0847, 0.0462, 0.6671], ["Ga", 0.6315, 0.9376, 0.8569], ["Ga", 0.9013, 0.1362, 0.8661], ["N", 0.0549, 0.5398, 0.7234], ["O", 0.1448, 0.6046, 0.6181], ["Ga", 0.351, 0.0387, 0.8221], ["O", 0.0307, 0.7639, 0.6962], ["Hf", 0.9034, 0.1317, 0.6809], ["O", 0.7684, 0.4787, 0.6971], ["O", 0.4675, 0.4903, 0.6543], ["O", 0.4907, 0.1735, 0.953], ["O", 0.1367, 0.547, 0.5224], ["Ga", 0.1728, 0.4945, 0.7642], ["Ga", 0.5935, 0.1922, 0.6839], ["O", 0.8584, 0.3628, 0.7632], ["O", 0.5253, 0.9869, 0.8145], ["Ga", 0.6008, 0.7054, 0.734], ["O", 0.2128, 0.9887, 0.7387], ["Ga", 0.0626, 0.0325, 0.7773], ["O", 0.6612, 0.2619, 0.7897], ["O", 0.2625, 0.012, 0.5099], ["Hf", 0.9464, 0.8384, 0.909], ["Ga", 0.3424, 0.1079, 0.7304], ["O", 0.367, 0.3659, 0.9829], ["Hf", 0.6679, 0.5587, 0.6491], ["O", 0.5161, 0.0785, 0.7192], ["Ga", 0.4168, 0.7703, 0.6653], ["Ga", 0.3712, 0.8992, 0.4825], ["O", 0.3397, 0.1408, 0.868], ["O", 0.7404, 0.5351, 0.9541], ["O", 0.983, 0.8736, 0.7681], ["O", 0.9664, 0.1213, 0.7398], ["O", 0.5049, 0.9703, 0.4599], ["O", 0.8437, 0.3016, 0.8496], ["O", 0.3335, 0.4641, 0.7455], ["Ga", 0.8368, 0.187, 0.7762], ["O", 0.8741, 0.8828, 0.9818], ["O", 0.6078, 0.355, 0.5434], ["O", 0.8722, 0.1527, 0.6196], ["Ga", 0.573, 0.109, 0.7738], ["O", 0.4684, 0.397, 0.8246], ["N", 0.7569, 0.6639, 0.4526], ["O", 0.6858, 0.4004, 0.6161], ["O", 0.733, 0.0719, 0.9623], ["Ga", 0.6181, 0.9409, 0.5299], ["Ga", 0.7336, 0.6498, 0.8031], ["N", 0.3058, 0.2148, 0.6852], ["Hf", 0.6601, 0.6397, 0.9149], ["O", 0.0517, 0.2127, 0.967], ["O", 0.7469, 0.767, 0.7552], ["O", 0.7569, 0.525, 0.8451], ["Ga", 0.729, 0.4917, 0.4648], ["O", 0.97, 0.0231, 0.9067], ["Ga", 0.4572, 0.51, 0.7825], ["O", 0.5722, 0.7093, 0.6783], ["O", 0.8799, 0.8681, 0.4276], ["O", 0.7221, 0.8068, 0.5317], ["O", 0.1838, 0.0921, 0.8117], ["O", 0.4682, 0.7874, 0.7524], ["O", 0.0289, 0.5151, 0.8756], ["Ga", 0.1565, 0.2816, 0.6625], ["O", 0.7496, 0.0462, 0.874], ["O", 0.7517, 0.2074, 0.7017], ["O", 0.5425, 0.4821, 0.467], ["O", 0.9892, 0.4494, 0.4529], ["O", 0.6285, 0.2611, 0.8928], ["O", 0.8463, 0.9458, 0.6916], ["O", 0.1793, 0.5095, 0.9605], ["Ga", 0.781, 0.7382, 0.5868], ["O", 0.1149, 0.3861, 0.8045], ["N", 0.8139, 0.5153, 0.5147], ["O", 0.13, 0.6201, 0.4248], ["O", 0.0265, 0.7404, 0.9525], ["Ga", 0.8248, 0.9168, 0.7475], ["N", 0.2439, 0.0307, 0.9449], ["O", 0.0735, 0.2168, 0.8817], ["O", 0.5453, 0.3366, 0.7139], ["O", 0.2081, 0.7828, 0.5526], ["Ga", 0.1338, 0.6067, 0.6762], ["N", 0.6443, 0.6272, 0.5865], ["Hf", 0.6465, 0.3654, 0.8481], ["O", 0.063, 0.2529, 0.5211], ["O", 0.2734, 0.3951, 0.8796], ["N", 0.4619, 0.8685, 0.5389], ["Ga", 0.1659, 0.5058, 0.907], ["O", 0.3248, 0.8672, 0.8293], ["O", 0.9973, 0.3035, 0.6816], ["Ga", 0.6436, 0.1156, 0.9191], ["Ga", 0.0776, 0.7294, 0.5852], ["Ga", 0.684, 0.3983, 0.7431], ["Ga", 0.3884, 0.3831, 0.6953], ["O", 0.9035, 0.6137, 0.7935], ["Ga", 0.8166, 0.689, 0.5063], ["Ga", 0.3969, 0.5113, 0.865], ["O", 0.2369, 0.4428, 0.6629], ["Hf", 0.2061, 0.7299, 0.8407], ["Ga", 0.134, 0.1216, 0.4916], ["O", 0.7662, 0.336, 0.4476], ["O", 0.1277, 0.2238, 0.6108], ["Ga", 0.0066, 0.6987, 0.7562], ["Hf", 0.9347, 0.455, 0.8303], ["O", 0.1534, 0.6561, 0.7873], ["N", 0.6184, 0.5535, 0.766], ["O", 0.9133, 0.3768, 0.5676], ["O", 0.5312, 0.9893, 0.9019], ["O", 0.6219, 0.7703, 0.8363], ["O", 0.2653, 0.7188, 0.6864], ["Ga", 0.1015, 0.0356, 0.6107], ["O", 0.4022, 0.3972, 0.5775], ["O", 0.0276, 0.0279, 0.4617], ["O", 0.392, 0.6297, 0.8184], ["O", 0.2725, 0.0285, 0.6003], ["O", 0.217, 0.2068, 0.4529], ["Hf", 0.0015, 0.4318, 0.5126], ["O", 0.3822, 0.8735, 0.9841], ["O", 0.6376, 0.1339, 0.4256], ["O", 0.7837, 0.768, 0.8992], ["O", 0.0641, 0.8555, 0.6245], ["Hf", 0.1735, 0.8934, 0.6891], ["Ga", 0.5064, 0.7135, 0.5656], ["Ga", 0.7492, 0.4486, 0.5637], ["N", 0.2879, 0.7603, 0.4648], ["Ga", 0.2476, 0.6666, 0.5108], ["O", 0.7362, 0.0428, 0.7699], ["O", 0.8809, 0.371, 0.9881], ["O", 0.3543, 0.9329, 0.6674], ["Ga", 0.3048, 0.9272, 0.5581], ["O", 0.9996, 0.0519, 0.5652], ["O", 0.8254, 0.672, 0.6426], ["O", 0.2726, 0.6284, 0.8858]]}, "structure_after_r2scan": {"lattice_angstrom": [[10.88, 0.0, 0.0], [0.0, 10.88, 0.0], [0.0, 0.0, 32.968]], "sites_fractional": [["Si", 0.9747, 0.9782, 0.4173], ["Si", 0.2709, 0.2673, 0.4118], ["Si", 0.029, 0.5152, 0.4094], ["Si", 0.2288, 0.7273, 0.4156], ["Si", 0.5416, 0.0234, 0.4166], ["Si", 0.7276, 0.2454, 0.4122], ["Si", 0.4763, 0.4723, 0.4182], ["Si", 0.7843, 0.7565, 0.411], ["Si", 0.1328, 0.3721, 0.3697], ["Si", 0.3831, 0.1198, 0.3753], ["Si", 0.1245, 0.8771, 0.3754], ["Si", 0.3788, 0.6258, 0.3761], ["Si", 0.6184, 0.3778, 0.371], ["Si", 0.876, 0.1282, 0.3755], ["Si", 0.6344, 0.8724, 0.3746], ["Si", 0.8859, 0.6222, 0.3684], ["Si", 0.9996, 0.2485, 0.331], ["Si", 0.2517, 0.9997, 0.3325], ["Si", 0.0065, 0.754, 0.3294], ["Si", 0.2556, 0.5033, 0.3304], ["Si", 0.4972, 0.2479, 0.3301], ["Si", 0.7526, 0.0031, 0.3315], ["Si", 0.5022, 0.7515, 0.3326], ["Si", 0.7497, 0.5005, 0.3302], ["Si", 0.125, 0.125, 0.2888], ["Si", 0.375, 0.375, 0.2888], ["Si", 0.125, 0.625, 0.2888], ["Si", 0.375, 0.875, 0.2888], ["Si", 0.625, 0.125, 0.2888], ["Si", 0.875, 0.375, 0.2888], ["Si", 0.625, 0.625, 0.2888], ["Si", 0.875, 0.875, 0.2888], ["Si", 0.0, 0.0, 0.2475], ["Si", 0.25, 0.25, 0.2475], ["Si", 0.0, 0.5, 0.2475], ["Si", 0.25, 0.75, 0.2475], ["Si", 0.5, 0.0, 0.2475], ["Si", 0.75, 0.25, 0.2475], ["Si", 0.5, 0.5, 0.2475], ["Si", 0.75, 0.75, 0.2475], ["Si", 0.125, 0.375, 0.2063], ["Si", 0.375, 0.125, 0.2063], ["Si", 0.125, 0.875, 0.2063], ["Si", 0.375, 0.625, 0.2063], ["Si", 0.625, 0.375, 0.2063], ["Si", 0.875, 0.125, 0.2063], ["Si", 0.625, 0.875, 0.2063], ["Si", 0.875, 0.625, 0.2063], ["Si", 0.0, 0.25, 0.165], ["Si", 0.25, 0.0, 0.165], ["Si", 0.0, 0.75, 0.165], ["Si", 0.25, 0.5, 0.165], ["Si", 0.5, 0.25, 0.165], ["Si", 0.75, 0.0, 0.165], ["Si", 0.5, 0.75, 0.165], ["Si", 0.75, 0.5, 0.165], ["Si", 0.125, 0.125, 0.1238], ["Si", 0.375, 0.375, 0.1238], ["Si", 0.125, 0.625, 0.1238], ["Si", 0.375, 0.875, 0.1238], ["Si", 0.625, 0.125, 0.1238], ["Si", 0.875, 0.375, 0.1238], ["Si", 0.625, 0.625, 0.1238], ["Si", 0.875, 0.875, 0.1238], ["Si", 0.0027, 0.0003, 0.0823], ["Si", 0.2475, 0.2481, 0.0833], ["Si", 0.9979, 0.5065, 0.0826], ["Si", 0.2481, 0.7488, 0.0799], ["Si", 0.4992, 0.002, 0.0813], ["Si", 0.7433, 0.2512, 0.0815], ["Si", 0.4993, 0.4996, 0.0794], ["Si", 0.7463, 0.7516, 0.0813], ["Si", 0.1223, 0.3763, 0.0444], ["Si", 0.3637, 0.1197, 0.0403], ["Si", 0.1217, 0.8772, 0.0373], ["Si", 0.3711, 0.6225, 0.0364], ["Si", 0.616, 0.3669, 0.0353], ["Si", 0.8745, 0.1254, 0.0434], ["Si", 0.6231, 0.8778, 0.0386], ["Si", 0.8702, 0.6269, 0.039], ["Si", 0.9778, 0.2736, 0.0049], ["Si", 0.2665, 0.9792, 0.9941], ["Si", 0.9705, 0.7768, 0.998], ["Si", 0.2576, 0.4699, 0.9989], ["Si", 0.4577, 0.2572, 0.9957], ["Si", 0.7684, 0.9928, 0.0002], ["Si", 0.478, 0.7729, 0.9973], ["Si", 0.77, 0.4757, 0.9991], ["N", 0.5017, 0.1822, 0.6303], ["Ga", 0.88, 0.8287, 0.6551], ["Ga", 0.4683, 0.4647, 0.5226], ["O", 0.041, 0.8047, 0.8647], ["Ga", 0.8015, 0.0386, 0.5808], ["O", 0.3683, 0.3735, 0.428], ["O", 0.7846, 0.8967, 0.6101], ["Ga", 0.9031, 0.433, 0.7125], ["O", 0.9073, 0.7192, 0.5563], ["Hf", 0.3071, 0.5335, 0.6118], ["O", 0.5384, 0.7219, 0.9547], ["Ga", 0.3741, 0.0806, 0.918], ["O", 0.3717, 0.7103, 0.6116], ["Ga", 0.089, 0.1136, 0.9283], ["Hf", 0.1829, 0.2628, 0.8441], ["Ga", 0.9813, 0.2295, 0.5719], ["Ga", 0.3516, 0.1029, 0.6406], ["O", 0.3782, 0.606, 0.5349], ["O", 0.3739, 0.1602, 0.7803], ["Ga", 0.5245, 0.3155, 0.5956], ["O", 0.9175, 0.1104, 0.8131], ["O", 0.6815, 0.0709, 0.5447], ["Ga", 0.4497, 0.7996, 0.806], ["O", 0.5321, 0.5215, 0.8874], ["O", 0.061, 0.0511, 0.6664], ["Ga", 0.6131, 0.9453, 0.8558], ["Ga", 0.8856, 0.1395, 0.8663], ["N", 0.0323, 0.5462, 0.7227], ["O", 0.1208, 0.611, 0.6172], ["Ga", 0.3293, 0.0458, 0.8214], ["O", 0.0082, 0.7706, 0.6957], ["Hf", 0.8791, 0.1381, 0.6795], ["O", 0.7463, 0.4863, 0.6954], ["O", 0.4425, 0.4959, 0.652], ["O", 0.4805, 0.1762, 0.9532], ["O", 0.1151, 0.5552, 0.5226], ["Ga", 0.1495, 0.5004, 0.7635], ["Ga", 0.5693, 0.2003, 0.6829], ["O", 0.8335, 0.3687, 0.7618], ["O", 0.5049, 0.9961, 0.8142], ["Ga", 0.5795, 0.7115, 0.7327], ["O", 0.1899, 0.9959, 0.7376], ["Ga", 0.0396, 0.0397, 0.7769], ["O", 0.6384, 0.265, 0.7897], ["O", 0.2508, 0.0189, 0.5079], ["Hf", 0.9279, 0.8414, 0.9104], ["Ga", 0.3194, 0.1147, 0.7293], ["O", 0.3605, 0.3677, 0.9834], ["Hf", 0.6477, 0.5715, 0.6458], ["O", 0.4931, 0.0867, 0.7185], ["Ga", 0.3919, 0.7753, 0.6643], ["Ga", 0.3609, 0.9015, 0.4823], ["O", 0.3199, 0.1462, 0.8678], ["O", 0.7282, 0.5322, 0.955], ["O", 0.9605, 0.8797, 0.768], ["O", 0.9426, 0.1272, 0.7392], ["O", 0.5082, 0.9705, 0.4643], ["O", 0.826, 0.3067, 0.8494], ["O", 0.3101, 0.4684, 0.745], ["Ga", 0.8142, 0.1928, 0.7756], ["O", 0.8677, 0.8858, 0.9814], ["O", 0.5866, 0.3587, 0.5417], ["O", 0.8445, 0.1532, 0.6199], ["Ga", 0.5512, 0.1147, 0.7728], ["O", 0.447, 0.4038, 0.8243], ["N", 0.7484, 0.6647, 0.4511], ["O", 0.6647, 0.4108, 0.6132], ["O", 0.7229, 0.0734, 0.9622], ["Ga", 0.597, 0.9485, 0.5212], ["Ga", 0.7117, 0.6544, 0.8022], ["N", 0.2821, 0.2209, 0.6841], ["Hf", 0.6456, 0.6374, 0.917], ["O", 0.0458, 0.2219, 0.9657], ["O", 0.7272, 0.7713, 0.7533], ["O", 0.7348, 0.5276, 0.8437], ["Ga", 0.7205, 0.4947, 0.463], ["O", 0.9558, 0.0259, 0.9069], ["Ga", 0.4352, 0.5151, 0.7817], ["O", 0.5469, 0.7123, 0.6775], ["O", 0.8757, 0.8671, 0.4282], ["O", 0.7035, 0.816, 0.5279], ["O", 0.1615, 0.0986, 0.8112], ["O", 0.4489, 0.7961, 0.7515], ["O", 0.0086, 0.5172, 0.8768], ["Ga", 0.133, 0.2878, 0.6613], ["O", 0.7356, 0.0466, 0.8742], ["O", 0.7274, 0.2142, 0.7006], ["O", 0.5326, 0.4905, 0.467], ["O", 0.9791, 0.4536, 0.4514], ["O", 0.6106, 0.2593, 0.8909], ["O", 0.8245, 0.9516, 0.6905], ["O", 0.1756, 0.5152, 0.9608], ["Ga", 0.755, 0.7513, 0.5832], ["O", 0.0918, 0.3926, 0.8042], ["N", 0.7985, 0.5201, 0.5149], ["O", 0.1261, 0.6204, 0.4259], ["O", 0.0148, 0.7414, 0.9517], ["Ga", 0.8034, 0.9223, 0.7462], ["N", 0.2321, 0.0339, 0.9456], ["O", 0.0554, 0.2198, 0.8813], ["O", 0.5212, 0.3447, 0.7131], ["O", 0.1854, 0.7898, 0.5511], ["Ga", 0.1114, 0.6124, 0.6753], ["N", 0.6175, 0.6466, 0.5866], ["Hf", 0.6255, 0.3678, 0.8474], ["O", 0.0545, 0.2571, 0.5188], ["O", 0.253, 0.4011, 0.8792], ["N", 0.4414, 0.876, 0.5381], ["Ga", 0.1471, 0.5124, 0.908], ["O", 0.3046, 0.8741, 0.8282], ["O", 0.975, 0.309, 0.6812], ["Ga", 0.6291, 0.1173, 0.9199], ["Ga", 0.0553, 0.7345, 0.5832], ["Ga", 0.6619, 0.4072, 0.7408], ["Ga", 0.3646, 0.3907, 0.6934], ["O", 0.882, 0.6204, 0.7935], ["Ga", 0.7999, 0.6945, 0.5046], ["Ga", 0.3777, 0.5174, 0.8651], ["O", 0.2135, 0.4491, 0.6615], ["Hf", 0.1865, 0.7365, 0.8401], ["Ga", 0.1252, 0.1271, 0.488], ["O", 0.7585, 0.335, 0.4505], ["O", 0.1052, 0.226, 0.6101], ["Ga", 0.9838, 0.7044, 0.7557], ["Hf", 0.9146, 0.4611, 0.831], ["O", 0.1308, 0.6613, 0.7872], ["N", 0.596, 0.5601, 0.7649], ["O", 0.894, 0.3682, 0.5643], ["O", 0.5154, 0.9939, 0.901], ["O", 0.6041, 0.7793, 0.8337], ["O", 0.242, 0.724, 0.6862], ["Ga", 0.0769, 0.0366, 0.61], ["O", 0.381, 0.4032, 0.5756], ["O", 0.0181, 0.0308, 0.4607], ["O", 0.3732, 0.6365, 0.8177], ["O", 0.2481, 0.0318, 0.5992], ["O", 0.2118, 0.2164, 0.4525], ["Hf", 0.9858, 0.4358, 0.51], ["O", 0.3759, 0.8775, 0.9845], ["O", 0.6367, 0.1336, 0.4286], ["O", 0.7689, 0.764, 0.8999], ["O", 0.0409, 0.8598, 0.6235], ["Hf", 0.1502, 0.8993, 0.6885], ["Ga", 0.4804, 0.7248, 0.5648], ["Ga", 0.7353, 0.4368, 0.5606], ["N", 0.2781, 0.7648, 0.4639], ["Ga", 0.2272, 0.6733, 0.509], ["O", 0.714, 0.0479, 0.7685], ["O", 0.8753, 0.3736, 0.9888], ["O", 0.3304, 0.939, 0.6667], ["Ga", 0.2834, 0.9337, 0.5562], ["O", 0.9753, 0.0551, 0.5646], ["O", 0.8039, 0.679, 0.6416], ["O", 0.2521, 0.634, 0.8848]]}, "definitions": "The barrier for holes is the channel's valence edge less the insulator's, and that for electrons is the insulator's conduction edge less the channel's. By our own rule, the glass's valence edge passes over one filled level for every 20 anions, which in oxides usually puts it 0.2 to 0.7 eV under the highest, and with nitrogen can put it further. Its conduction edge passes over up to as many empty levels that are spread over fewer than ten atoms.", "notes_on_the_results": {"why_null": "Most of this design's stacks have no gap, so charge can cross their interfaces and pin the line-up. The mean barriers are left null, as are those of each stack with no gap."}, "run_times": ["r²SCAN and HSE06 on the channel's crystal in our DFT code (8 atoms): 26 s on 16 vCPUs (Intel Xeon).", "melt, quench and vibrations of the glass with PET-MAD, 6 runs (116 atoms): 2,248 to 2,426 s each on 4 vCPUs (AMD EPYC).", "r²SCAN relaxation of the glass in our DFT code, 6 runs (116 atoms): 146 to 1,427 s each on 16 vCPUs (AMD EPYC, Intel Xeon).", "levels of the glass in our DFT code, once with HSE06 and twice with dielectric-dependent PBE0, 6 runs (116 atoms): 472 to 779 s each on 16 vCPUs (AMD EPYC, Intel Xeon).", "melt and quench of the insulator on the channel with PET-MAD, 10 runs (242 atoms): 514 to 1,281 s each on 16 vCPUs (AMD EPYC, Intel Xeon).", "r²SCAN relaxation of the stack in our DFT code, 10 runs (242 atoms): 130 to 338 s each on 16 vCPUs (AMD EPYC, Intel Xeon)."]}